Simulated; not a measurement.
{"formula": "PrTmS3", "space_group": "P2_1/m", "property": "electric field gradients and quadrupole couplings", "method": {"name": "r²SCAN", "program": "our DFT code", "known_error": "In our tests on 74 crystals, 83 quadrupole couplings of various elements lay typically 10% from the measured ones, and within 25% four times in five, though small ones can be far off."}, "notes": ["The gradients are for atoms at rest. Vzz is the tensor's principal value of largest size. A coupling is the size of eQVzz/h, for the isotope's tabulated quadrupole moment Q (Stone, IAEA, INDC(NDS)-0833, 2021). A site's number counts its element's sites in the structure's order.", "Any hyperfine field from the 4f moments of Pr and Tm is left out.", "The remaining notes are on the crystal's structure and ground state.", "A real form can lie above another if it is made at high pressure or temperature. DFT can also misrank two forms, as r²SCAN puts rutile above anatase, and hcp Co above bcc.", "Pr and Tm are calculated as trivalent, with their 4f electrons held in the core, so those moments and levels are left out. Their PAW files are pslibrary's, regenerated with an added f projector that was set by agreement with VASP.", "Tm's empty 4f level may really lie below the conduction band, and narrow the gap."], "caution": "Some of these results are doubtful; see the notes after them.", "structure": {"cell": {"a": 11.027, "b": 3.96, "c": 21.493, "beta": 101.4}, "sites": [["Pr", "2e", 0.0895, 0.25, 0.3641], ["Pr", "2e", 0.2015, 0.25, 0.0367], ["Pr", "2e", 0.3079, 0.25, 0.2335], ["Pr", "2e", 0.6963, 0.25, 0.2658], ["Tm", "2e", 0.0298, 0.25, 0.8509], ["Tm", "2e", 0.1814, 0.25, 0.5459], ["Tm", "2e", 0.4467, 0.25, 0.9166], ["Tm", "2e", 0.5223, 0.25, 0.5871], ["S", "2e", 0.0357, 0.25, 0.2289], ["S", "2e", 0.1264, 0.25, 0.6624], ["S", "2e", 0.254, 0.25, 0.8247], ["S", "2e", 0.3647, 0.25, 0.4646], ["S", "2e", 0.4549, 0.25, 0.1345], ["S", "2e", 0.4945, 0.25, 0.7192], ["S", "2e", 0.6422, 0.25, 0.014], ["S", "2e", 0.6572, 0.25, 0.4017], ["S", "2e", 0.7475, 0.25, 0.6725], ["S", "2e", 0.7961, 0.25, 0.8649], ["S", "2e", 0.9147, 0.25, 0.5358], ["S", "2e", 0.9419, 0.25, 0.0563]], "relaxed_in": "r²SCAN", "starting_structure": "a calculated one from the Materials Project"}, "values": {"sites": {"Pr1": {"Vzz_1e21_V_per_m2": null}, "Pr2": {"Vzz_1e21_V_per_m2": null}, "Pr3": {"Vzz_1e21_V_per_m2": null}, "Pr4": {"Vzz_1e21_V_per_m2": null}, "Tm1": {"Vzz_1e21_V_per_m2": null}, "Tm2": {"Vzz_1e21_V_per_m2": null}, "Tm3": {"Vzz_1e21_V_per_m2": null}, "Tm4": {"Vzz_1e21_V_per_m2": null}, "S1": {"Vzz_1e21_V_per_m2": -2.49, "asymmetry": 0.23, "Vzz_axis": "along b", "isotope": "33S", "quadrupole_coupling_size_MHz": 4.18, "highest_NQR_line_MHz": 2.11}, "S2": {"Vzz_1e21_V_per_m2": -3.55, "asymmetry": 0.39, "Vzz_axis": "along c (towards a neighbouring Tm)", "isotope": "33S", "quadrupole_coupling_size_MHz": 5.96, "highest_NQR_line_MHz": 3.05}, "S3": {"Vzz_1e21_V_per_m2": 2.43, "asymmetry": 0.92, "Vzz_axis": "at 75° to its shortest bond (to Tm)", "isotope": "33S", "quadrupole_coupling_size_MHz": 4.08, "highest_NQR_line_MHz": 2.31}, "S4": {"Vzz_1e21_V_per_m2": -3.25, "asymmetry": 0.51, "Vzz_axis": "along b", "isotope": "33S", "quadrupole_coupling_size_MHz": 5.45, "highest_NQR_line_MHz": 2.84}, "S5": {"Vzz_1e21_V_per_m2": -3.64, "asymmetry": 0.89, "Vzz_axis": "along b", "isotope": "33S", "quadrupole_coupling_size_MHz": 6.1, "highest_NQR_line_MHz": 3.43}, "S6": {"Vzz_1e21_V_per_m2": -2.15, "asymmetry": 0.45, "Vzz_axis": "along c (towards a neighbouring Tm)", "isotope": "33S", "quadrupole_coupling_size_MHz": 3.6, "highest_NQR_line_MHz": 1.86}, "S7": {"Vzz_1e21_V_per_m2": -4.01, "asymmetry": 0.28, "Vzz_axis": "towards a neighbouring Tm", "isotope": "33S", "quadrupole_coupling_size_MHz": 6.73, "highest_NQR_line_MHz": 3.41}, "S8": {"Vzz_1e21_V_per_m2": -3.5, "asymmetry": 0.26, "Vzz_axis": "at 69° to its shortest bond (to Tm)", "isotope": "33S", "quadrupole_coupling_size_MHz": 5.87, "highest_NQR_line_MHz": 2.97}, "S9": {"Vzz_1e21_V_per_m2": -2.3, "asymmetry": 0.79, "Vzz_axis": "towards a neighbouring Tm", "isotope": "33S", "quadrupole_coupling_size_MHz": 3.87, "highest_NQR_line_MHz": 2.12}, "S10": {"Vzz_1e21_V_per_m2": -5.1, "asymmetry": 0.18, "Vzz_axis": "along a (towards a neighbouring Tm)", "isotope": "33S", "quadrupole_coupling_size_MHz": 8.55, "highest_NQR_line_MHz": 4.3}, "S11": {"Vzz_1e21_V_per_m2": -2.47, "asymmetry": 0.58, "Vzz_axis": "along a (towards a neighbouring Tm)", "isotope": "33S", "quadrupole_coupling_size_MHz": 4.15, "highest_NQR_line_MHz": 2.19}, "S12": {"Vzz_1e21_V_per_m2": -2.28, "asymmetry": 0.49, "Vzz_axis": "towards a neighbouring Pr", "isotope": "33S", "quadrupole_coupling_size_MHz": 3.83, "highest_NQR_line_MHz": 1.99}}}, "ground_state": {"method": "r²SCAN", "program": "our DFT code", "energy_above_hull_meV_per_atom": 8, "magnetic_order_without_4f_moments": "none"}, "notes_on_the_results": {"notes": ["In 10²¹ V/m², Vzz comes out as +8.0 (asymmetry 0.11) at Pr1, +2.48 (asymmetry 0.58) at Pr2, −5.27 (asymmetry 0.90) at Pr3, +9.17 (asymmetry 0.42) at Pr4, −6.75 (asymmetry 0.98) at Tm1, −6.87 (asymmetry 0.39) at Tm2, +7.61 (asymmetry 0.96) at Tm3 and −5.82 (asymmetry 0.26) at Tm4. That isn't given as a value, since the 4f electrons are frozen as a round shell, which leaves out their own gradient.", "By Löwdin's projections, S10's p orbital along the axis of Vzz holds 1.66 electrons, and the two across it 1.56 each on average; S5's p orbital along the axis of Vzz holds 1.64 electrons, and the two across it 1.57 each on average; S7's p orbital along the axis of Vzz holds 1.65 electrons, and the two across it 1.58 each on average. These counts move charge from anions to cations, so they compare only between sites with like neighbours, and to about 0.03 electron. In our tests an imbalance of under 0.2 electron followed the gradient poorly.", "Where the asymmetry is near 1, Vzz's sign and axis say little.", "The remaining notes are on the crystal's structure and ground state.", "The crystal lies 8 meV per atom above another structure of this formula, one built by analogy with a form of PrLuS₃, in space group Cmcm.", "At its size, the gap in r²SCAN is typically 20 to 40% too narrow, by our tests, and can be under half the real one."]}, "run_times": {"this_property": ["Our DFT code, r²SCAN single point with electric field gradients (40 atoms, 48 k-points): 29 s on 16 vCPUs (AMD EPYC).", "Our DFT code, r²SCAN single point (40 atoms, 48 k-points): 56 s on 16 vCPUs (AMD EPYC).", "Together these used 23 vCPU-minutes."]}}